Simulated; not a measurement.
{"formula": "SrEuH2Cl2", "space_group": "P4mm", "property": "band gap", "method": {"name": "HSE06, without phonons or spin–orbit coupling", "program": "our DFT code", "known_error": "In our tests on three rock-salt chalcogenides of divalent europium, HSE06's gap was 1 to 1.5 eV narrower than the measured one, and we have no test on its other compounds."}, "notes": ["The least direct gap is taken within one spin.", "With divalent europium this gap depends on the code: VASP's is usually about 0.3 eV narrower than our DFT code's.", "HSE06 with spin–orbit coupling isn't set up here for magnets.", "The remaining notes are on the crystal's structure and ground state.", "r²SCAN can make the volume of a compound of divalent Eu 5% too small.", "r²SCAN puts europium's filled 4f states too high, so the real gap may be much wider than r²SCAN's.", "r²SCAN can choose the wrong magnetic order, or give one to a crystal that really has none."], "caution": "The crystal's structure or ground state is in some doubt; see the notes after the results.", "structure": {"cell": {"a": 4.058, "c": 6.959}, "sites": [["Sr", "1a", 0, 0, 0], ["Eu", "1b", 0.5, 0.5, 0.4037], ["H", "2c", 0.5, 0, 0.2059], ["Cl", "1a", 0, 0, 0.5512], ["Cl", "1b", 0.5, 0.5, 0.8492]], "relaxed_in": "r²SCAN", "starting_structure": "a calculated one from the Open Quantum Materials Database"}, "values": {"band_gap_eV": 2.66, "gap_type": "indirect", "valence_top_at": "X", "conduction_bottom_at": "Z", "least_direct_gap_eV": 2.71, "least_direct_gap_at": "Z", "band_gap_with_spin_orbit_eV": null}, "ground_state": {"method": "r²SCAN", "program": "our DFT code", "energy_above_hull_meV_per_atom": 2, "band_gap_eV": 0.79, "magnetic_order": "ferromagnetic", "kind_of_order_is_decided_in_this_method": false}, "notes_on_the_results": {"notes": ["Both edges belong to the majority spin.", "The remaining notes are on the crystal's structure and ground state.", "The magnetic order is undecided, since the lowest states are too close to rank with confidence.", "The gap depends on the order: in r²SCAN and on the same k-points, another state, with opposed spins and no net moment, has a gap that is 0.07 eV wider."]}, "run_times": {"this_property": ["Our DFT code, HSE06 single point with band energies (6 atoms, 75 k-points, bands at 7 k-points, spin-polarised): 11 s on 16 vCPUs (AMD EPYC)."]}}